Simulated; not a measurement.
{"formula": "LaMgRu", "space_group": "Cmce", "property": "plasma frequency and Fermi velocity", "method": {"name": "r²SCAN", "program": "The DFT code and BoltzTraP2 26.3.1", "known_error": "In our tests on 28 metals, its plasma frequencies missed the measured ones by 13% in the median and were mostly too high, most of all in the magnets Fe and FeSn, at 1.7 and 2.6 times the measured."}, "notes": ["BoltzTraP2 interpolated the bands from 342 irreducible k-points. The sums over the Fermi surface are at 300 K, without spin–orbit coupling. The plasma frequency is Drude's, unscreened. All electrons are taken to have one mean free path λ, which isn't calculated. Correlations that make electrons heavier are left out."], "values": {"plasma_frequency_eV": 2.02, "rms_fermi_velocity_1e5_m_per_s": 2.36, "resistivity_times_mean_free_path_1e-16_ohm_m2": 30.7, "lowest_plasma_frequency_eV": 1.77, "highest_plasma_frequency_eV": 2.35, "resistivity_times_mean_free_path_along_best_axis_1e-16_ohm_m2": 22.7, "resistivity_times_mean_free_path_along_worst_axis_1e-16_ohm_m2": 39.2}, "structure": {"cell": {"a": 6.653, "b": 11.827, "c": 7.346}, "sites": [["La", "8f", 0, 0.207, 0.0959], ["Mg", "8e", 0.25, 0.4739, 0.25], ["Ru", "8f", 0, 0.1095, 0.4822]], "relaxed_in": "r²SCAN", "starting_structure": "a calculated one from the Open Quantum Materials Database"}, "ground_state": {"method": "r²SCAN", "program": "dft", "energy_above_hull_meV_per_atom": 0, "magnetic_order": "none"}, "notes_on_the_results": {"notes": ["The plasma frequency is 2.35 eV along c, 1.91 along b and 1.77 along a, with a root mean square of 2.02. On their own k-mesh, these sums have 0.68 states per eV and atom at the Fermi level.", "The resistivity times λ is 22.7 × 10⁻¹⁶ Ω m² along c, 35.5 along b and 39.2 along a, with a harmonic mean of 30.7."]}, "run_times": {"this_property": ["r²SCAN single point with band energies, 5 runs (12 atoms, 180 k-points): from 12 s (bands at 60 k-points) to 33 s (bands at 320 k-points) on 16 vCPUs (AMD EPYC), summing to 1.9 min.", "BoltzTraP2, band interpolation and Boltzmann transport, 3 runs (12 atoms, 7 bands): from 2 s (60 irreducible k-points) to 3 s (342 irreducible k-points) on 4 vCPUs (AMD EPYC), summing to 7 s.", "Together these used 31 vCPU-minutes."]}}